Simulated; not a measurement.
{"formula": "Pt5AgP", "space_group": "P4/mmm", "property": "phonon-limited electrical resistivity", "method": {"name": "Harmonic phonons and their coupling to the electrons by linear response in PBEsol, with spin–orbit coupling, and then the Boltzmann equation, whose result our own script scales to the converged plasma energy", "program": "dft", "known_error": "In our tests on 16 heavy metals it gave 0.6 to 1.3 times the measured resistivities, and typically 0.85 times."}, "notes": ["The mesh of phonons stands for a supercell 12 Å wide. The electrons' smearing of 0.4 eV, with which the phonons were calculated, can hide a weak charge-density wave. For the sums over the Fermi surface, the phonons and their coupling were interpolated onto a much denser mesh.", "The resistivity that is given without an axis is the inverse of the conductivity's mean over directions, the mean free path is a mean too, and the plasma energy a root mean square.", "The mean free path isn't scaled to the converged plasma energy, and its convergence with the mesh for the Fermi surface wasn't checked. With an eighth of the points on the mesh for the Fermi surface, the resistivity comes out within 1%, and the wire's differs by under 1%. The full mesh's density of states is within 3% of the converged one. The phonons' own mesh wasn't refined. At q = (0.5, 0, 0), q = (0.5, 0, 0.5), q = (0.5, 0.5, 0) and q = (0.5, 0.5, 0.5) in the reciprocal axes of the cell that is given, where a distortion would double the primitive cell, the phonons are merely interpolated, so an instability there could be missed.", "In our tests on 19 superconductors, which were without spin–orbit coupling, λ in PBEsol missed the value inferred from experiment by a factor of 1.4 on average.", "It's in PBEsol since we don't run r²SCAN's linear response with spin–orbit coupling."], "caution": "Some of these results are doubtful; see the notes after them.", "structure": {"cell": {"a": 3.92, "c": 7.068}, "sites": [["Pt", "1a", 0, 0, 0], ["Pt", "4i", 0, 0.5, 0.2978], ["Ag", "1c", 0.5, 0.5, 0], ["P", "1b", 0, 0, 0.5]], "relaxed_in": "r²SCAN", "starting_structure": "a calculated one from the Materials Project"}, "values": {"resistivity_300K_microohm_cm": 27, "resistivity_by_axis_300K_microohm_cm": {"a": 25, "c": 33}, "resistivity_rise_300K_percent_per_K": 0.35, "resistivity_77K_microohm_cm": 5.2, "resistivity_of_8nm_wire_along_best_of_three_axes_300K_microohm_cm": 39, "current_weighted_mean_free_path_300K_nm": 5.0, "drude_lifetime_300K_fs": 9.3, "electronic_thermal_conductivity_by_wiedemann_franz_300K_W_per_m_K": 27, "plasma_energy_eV": 4.4, "plasma_energy_by_axis_eV": {"a": 4.6, "c": 4.1}, "root_mean_square_fermi_speed_1e6_m_per_s": 0.37, "states_of_both_spins_at_fermi_level_per_eV_per_atom": 0.83, "electron_phonon_coupling_lambda": 0.48, "transport_electron_phonon_coupling": 0.47, "phonon_energy_below_which_half_of_the_transport_coupling_lies_meV": 11, "phonon_energy_below_which_half_of_the_resistivity_at_77K_lies_meV": 10}, "ground_state": {"method": "r²SCAN", "program": "dft", "energy_above_hull_meV_per_atom": 22, "magnetic_order": "none"}, "notes_on_the_results": {"notes": ["A separate calculation in r²SCAN, without spin–orbit coupling, found an imaginary harmonic phonon, of 3.6i meV. So the crystal may distort, or its softest phonons may depend much on the method or the meshes, and these values may be well off.", "The values aren't for the structure given, but for the one to which it relaxes again in PBEsol without spin–orbit coupling, where its volume is 1.9% smaller.", "The density of states is averaged over much less than 0.1 eV, and a mean over that range differs from it.", "In μΩ cm, the resistivity is 1207 times the transport coupling, λ_tr, over the square of the plasma energy in eV, times 0.97 for how fully 300 K excites the phonons, and times 0.95 for the rest: the current favours the states that scatter least, and the bands change within kT of the Fermi level. The rise with temperature and the value at 77 K are by Ziman's formula, which at 77 K lay 10 to 80% above the full Boltzmann equation in our tests.", "The wire is a square one along a, the best of three directions at right angles, whose walls scatter every electron diffusely. Wires in other directions may differ: in our two tests on cubic metals, they gave up to 7% more in NiAl, and about twice as much in ReO₃."]}, "run_times": {"this_property": ["PBEsol single point, 2 runs (7 atoms): 4 s (96 k-points) and 21 s (810 k-points) on 4 vCPUs.", "PBEsol relaxation (7 atoms, 384 k-points, 5 steps): 8 s on 4 vCPUs (AMD EPYC).", "PBEsol+SOC DFPT electron–phonon coupling with its ground state, Boltzmann resistivity and Eliashberg equations (7 atoms, 486 k-points, 18-point q-mesh, 9,216-point fine k- and q-mesh): 25 min on 60 vCPUs (Intel Xeon).", "Together these used 25 vCPU-hours."]}}